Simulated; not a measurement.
{"formula": "SiO2", "space_group": "P4_32_12", "property": "Seebeck coefficient against doping and temperature", "of": {"carriers": "electrons"}, "method": {"name": "Boltzmann equation at a constant relaxation time, on r²SCAN's bands with spin–orbit coupling", "program": "The DFT code and BoltzTraP2 26.3.1", "known_error": "In our only tests with gaps over 1 eV in r²SCAN, on three oxides and TiCoSb, whose gaps reach 2.2 eV, it fell short of all 14 measured coefficients, typically by a third. Our checks add no k-points between the lines that a note describes, so a value can occasionally be off by several times what they show, above all where many bands cross near an edge, as in a supercell."}, "notes": ["Each mass is that of one parabolic band with as many electrons and the same conductivity or Seebeck coefficient.", "The values without an axis are for grains of all orientations side by side.", "While one sign of carrier conducts, the coefficient depends on how the relaxation time changes with energy, and not on its length. The second set of values has scattering in proportion to the density of states, which in doped crystals missed measurements by more, nearly always falling short, and sometimes had the wrong sign.", "The highest power factor is sought among the dopings of 10¹⁷ to 10²¹ per cm³ that give the coefficient the carriers' own sign, and leave the Fermi level within 0.5 eV of the gap.", "Doping only moves the Fermi level in the static crystal's bands, which is crude at 10²¹ per cm³. Phonon drag and polarons are left out, and whether the crystal can be so doped or so heated isn't calculated.", "The remaining notes are on the crystal's structure and ground state.", "A real form can lie above another if it is made at high pressure or temperature. DFT can also misrank two forms, as r²SCAN puts rutile above anatase, and hcp Co above bcc.", "The gap in r²SCAN is typically 20 to 30% too narrow, by our tests."], "caution": "Some of these results are doubtful; see the notes after them.", "structure": {"cell": {"a": 7.527, "c": 8.645}, "sites": [["Si", "4a", 0.085, 0.085, 0], ["Si", "8b", 0.1194, 0.6749, 0.999], ["O", "8b", 0.0576, 0.3753, 0.404], ["O", "8b", 0.1191, 0.8836, 0.4521], ["O", "8b", 0.1359, 0.2057, 0.1469]], "relaxed_in": "r²SCAN", "starting_structure": "a measured one from the Crystallography Open Database"}, "values": {"net_doping_per_cm3": [1e+18, 1e+19, 1e+20, 1e+21], "seebeck_coefficient_microvolt_per_K": {"300 K": [-412, -220, -71, null], "600 K": [-501, -305, -129, null], "900 K": [-554, -357, -173, null]}, "seebeck_coefficient_with_scattering_by_density_of_states_microvolt_per_K": {"300 K": [-370, -181, -46, null], "600 K": [-455, -260, -93, null], "900 K": [-506, -310, -131, null]}, "seebeck_coefficient_by_axis_microvolt_per_K": {"a": {"300 K": [-412, -220, -70, null], "600 K": [-500, -304, -129, null], "900 K": [-554, -357, -173, null]}, "c": {"300 K": [-411, -219, -72, null], "600 K": [-501, -305, -130, null], "900 K": [-554, -358, -172, null]}}, "conductivity_over_relaxation_time_1e18_per_ohm_m_s": {"300 K": [0.053, 0.53, 5.1, null], "600 K": [0.052, 0.52, 5.0, null], "900 K": [0.051, 0.51, 5.0, null]}, "conductivity_over_relaxation_time_by_axis_1e18_per_ohm_m_s": {"a": {"300 K": [0.053, 0.53, 5.2, null], "600 K": [0.052, 0.52, 5.1, null], "900 K": [0.051, 0.51, 5.0, null]}, "c": {"300 K": [0.052, 0.52, 5.1, null], "600 K": [0.051, 0.51, 5.0, null], "900 K": [0.05, 0.5, 4.9, null]}}, "fermi_level_above_the_conduction_band_bottom_eV": {"300 K": [-0.06, 0.01, 0.14, null], "600 K": [-0.17, -0.05, 0.13, null], "900 K": [-0.31, -0.12, 0.1, null]}, "conductivity_mass_in_electron_masses": {"300 K": [0.53, 0.53, 0.55, null], "600 K": [0.54, 0.54, 0.56, null], "900 K": [0.56, 0.56, 0.57, null]}, "seebeck_mass_in_electron_masses": {"300 K": [0.53, 0.53, 0.52, null], "600 K": [0.53, 0.53, 0.53, null], "900 K": [0.53, 0.53, 0.54, null]}, "highest_power_factor_over_relaxation_time_1e10_W_per_m_K2_s": {"300 K": 3.0, "600 K": 8.4, "900 K": 16}, "doping_at_that_power_factor_per_cm3": {"300 K": 3e+19, "600 K": 1e+20, "900 K": 2e+20}, "seebeck_coefficient_at_that_power_factor_microvolt_per_K": {"300 K": -135, "600 K": -129, "900 K": -126}, "gap_of_these_bands_eV": 6.35}, "ground_state": {"method": "r²SCAN", "program": "dft", "energy_above_hull_meV_per_atom": 11, "magnetic_order": "none"}, "notes_on_the_results": {"notes": ["The bands have a gap of 6.35 eV, against a gap of 6.36 eV without spin–orbit coupling.", "Within 0.3 eV of their bottom, the conduction bands have minima at Γ (one valley).", "The sums count the calculated bands' states within 1.2 eV of the band edges, with BoltzTraP2's limit on the Fermi function's argument (fd._FD_XMAX) set to 60. For the second set, our script finds the mean squared velocity at each energy in bins of 0.005 meV, on up to eight randomly shifted k-meshes.", "BoltzTraP2 interpolated the bands from 121 k-points that symmetry leaves distinct, and misses further points near the edges by about 4 meV. The crystal's lattice planes lie up to 8.6 Å apart, so each k-point near a band edge was put on a line of 20 across the zone, at right angles to those planes. As a check, the sums were repeated with lines of half as many, and with a Fourier series that is smoother from one line to the next, each time with other random shifts. That changes the given tables of Seebeck coefficients and conductivities by 5% or less, with a coefficient's size taken as at least 86 μV/K and at most 500.", "A null Seebeck coefficient at one doping is where the Fermi level would lie over 0.5 eV beyond the gap, which wasn't calculated.", "The remaining notes are on the crystal's structure and ground state.", "The crystal lies 11 meV per atom above another structure of this formula, a measured one (COD 9005017) in space group P3_221."]}, "run_times": {"this_property": ["r²SCAN+SOC single point with band energies, 3 runs (36 atoms, 3×3×3 k-mesh): from 4.2 min (bands at 18 k-points) to 14 min (bands at 92 k-points) on 16 vCPUs (Intel Xeon), summing to 26 min.", "BoltzTraP2, band interpolation and Boltzmann transport, 3 runs (36 atoms, 44 bands): from 40 s to 44 s (both of those: 121 irreducible k-points) on 4 vCPUs (AMD EPYC), summing to 2.1 min.", "BoltzTraP2, band interpolation and search for valleys (36 atoms, 44 bands, 35 irreducible k-points): 2 s on 4 vCPUs (AMD EPYC).", "Together these used 7.0 vCPU-hours."]}}